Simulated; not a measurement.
{"formula": "KBaInF6", "space_group": "P-31c", "property": "spin–orbit splittings at the band edges", "method": {"name": "r²SCAN with spin–orbit coupling", "program": "dft", "known_error": "In our tests on 11 semiconductors with no atom heavier than tellurium, r²SCAN's split-off energies were typically 5% under the measured ones (in Carrier and Wei, arXiv:cond-mat/0403409), while its gaps are usually too narrow, and its spin splittings have had only one test against measurement (Sakano et al., arXiv:1205.3005)."}, "notes": ["The bands, and so the gap, were made self-consistent with spin–orbit coupling, with no atom moved.", "The crystal has an inversion, which with time reversal keeps every level twofold, so no band's spins are split.", "Coordinates of k are in the reciprocal axes of the conventional cell.", "The remaining notes are on the crystal's structure and ground state.", "The gap of a halide in r²SCAN is typically 25 to 35% too narrow, by our tests."], "values": {"r²SCAN_gap_without_the_coupling_eV": 6.1, "r²SCAN_gap_with_the_coupling_eV": 6.1, "valence_top_at": "near k = (0.67, −0.33, 0.33)", "conduction_bottom_at": "Γ", "valence_spin_splitting_meV": 0, "valence_spin_splitting_coefficient_α_eV_Å": 0, "conduction_spin_splitting_meV": 0, "conduction_spin_splitting_coefficient_α_eV_Å": 0}, "structure": {"cell": {"a": 6.526, "c": 8.8}, "sites": [["K", "2b", 0, 0, 0], ["Ba", "2c", "1/3", "2/3", 0.25], ["In", "2d", "2/3", "1/3", 0.25], ["F", "12i", 0.0614, 0.395, 0.6256]], "relaxed_in": "r²SCAN", "starting_structure": "a calculated one from the Alexandria database"}, "ground_state": {"method": "r²SCAN", "program": "dft", "energy_above_hull_meV_per_atom": 85, "magnetic_order": "none"}, "notes_on_the_results": {"notes": ["Without the coupling, neither edge is a threefold level that lies clear of the other bands, so no split-off energy is given."]}, "run_times": {"this_property": ["r²SCAN+SOC single point with band energies (18 atoms, 48 k-points, with a search for the band edges over many further k-points): 21 s on 16 vCPUs (Intel Xeon)."]}}